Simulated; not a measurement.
{"formula": "C7H9NO6S", "space_group": "P-1", "property": "refractive index and optical absorption", "method": {"name": "r²SCAN+rVV10 by independent particles, moved to HSE06's gap, without excitons, local fields, phonons or spin–orbit coupling", "program": "dft", "known_error": "In our tests on three crystals of molecules or rare-gas atoms the refractive index was 6 to 9% too high, partly because their relaxed cells are denser than the measured ones."}, "notes": ["Local fields, which are strong in a molecule or a molecular ion, would lower the index most along its bonds, and can halve the birefringence, though they hardly changed a carbonate's.", "The onsets rest on HSE06's gap, which is too narrow in such crystals, and leave out excitons, which lower a real edge and so take back much of that error, or reverse it. In our two tests, that gap lay 0.3 and 0.4 eV above the measured edge of absorption.", "Coordinates of k are in the reciprocal axes of the conventional cell.", "The remaining notes are on the crystal's structure and ground state.", "In a crystal of molecules, the gap in r²SCAN+rVV10 was typically 35 to 45% narrower than by G₀W₀ in our tests."], "structure": {"cell": {"a": 5.069, "b": 7.428, "c": 11.769, "alpha": 93.11, "beta": 95.42, "gamma": 91.31}, "sites": [["C", "2i", -0.0072, 0.2415, 0.4856], ["C", "2i", 0.049, 0.7668, 0.3919], ["C", "2i", 0.0846, 0.2542, 0.2591], ["C", "2i", 0.1357, 0.8412, 0.7129], ["C", "2i", 0.1825, 0.8466, 0.5989], ["C", "2i", 0.2139, 0.3365, 0.4555], ["C", "2i", 0.2598, 0.3453, 0.3417], ["H", "2i", 0.0394, 0.7608, 0.9132], ["H", "2i", 0.1722, 0.2573, 0.819], ["H", "2i", 0.2386, 0.3675, 0.1217], ["H", "2i", 0.2505, 0.1414, 0.1213], ["H", "2i", 0.2682, 0.9117, 0.779], ["H", "2i", 0.2972, 0.854, 0.2911], ["H", "2i", 0.3527, 0.9219, 0.5757], ["H", "2i", 0.3481, 0.4019, 0.523], ["H", "2i", 0.4279, 0.4212, 0.3165], ["O", "2i", 0.1183, 0.2907, 0.6846], ["O", "2i", 0.2786, 0.8412, 0.3747], ["O", "2i", 0.2457, 0.2327, 0.899], ["O", "2i", 0.3596, 0.5888, 0.134], ["O", "2i", 0.3606, 0.911, 0.1671], ["O", "2i", 0.3671, 0.7842, 0.9726], ["N", "2i", 0.1374, 0.2515, 0.1396], ["S", "2i", 0.4423, 0.7594, 0.0928]], "relaxed_in": "r²SCAN+rVV10", "starting_structure": "a measured one from the Crystallography Open Database"}, "values": {"refractive_index_at_long_wavelengths": 1.71, "electronic_permittivity": 2.93, "refractive_index_at_589_nm": 1.75, "refractive_index_at_589_nm_by_polarisation": {"at 32° from b": 1.53, "at 34° from a": 1.82, "along c": 1.88}, "birefringence_at_long_wavelengths": 0.309, "birefringence_at_589_nm": 0.35, "abbe_number": 26, "onset_of_direct_absorption_at_1_per_μm_eV": 4.41, "onset_above_band_gap_eV": 0.13, "onset_of_direct_absorption_at_10_per_μm_eV": 4.78, "direct_absorption_at_589_nm_per_μm": 0, "efficiency_of_an_ideal_solar_cell_0.5_μm_thick_by_direct_absorption_percent": 0.0}, "ground_state": {"method": "r²SCAN+rVV10", "program": "dft", "energy_above_hull_meV_per_atom": 140, "magnetic_order": "none"}, "notes_on_the_results": {"notes": ["Every transition is moved up by 0.76 eV, which makes the least direct gap 4.39 eV, as in HSE06. The band gap in HSE06 is 4.28 eV, and without phonons nothing is absorbed between the two.", "The transition across r²SCAN+rVV10's least direct gap, at the zone-boundary point k = (0.5, 0, 0), is forbidden or nearly so: its Kane energy 2|p|²/m is under 0.01 eV. The first transition at that point whose mean Kane energy is 1 eV or more lies 0.70 eV higher.", "Some polarisation reaches 1 per μm at 4.39 eV, and at 4.78 eV all of them do, a spread of 0.40 eV. The first polarisation lies at 43° from c and the last at 28° from b, 88° apart.", "Up to 11 eV, the mean ε₂, smoothed by 0.1 eV, has peaks of 4.7 at 5.3 eV, 3.2 at 6.0 eV and 0.66 at 7.5 eV.", "The remaining notes are on the crystal's structure and ground state.", "Its volume ends 5% smaller than in the measured structure from which it began. The calculation leaves out thermal and zero-point expansion."]}, "run_times": {"this_property": ["HSE06 single point with band energies (48 atoms, 12 k-points, bands at 4 k-points): 33 s on 16 vCPUs (Intel Xeon).", "r²SCAN+rVV10 single point with independent-particle optics (48 atoms, 40 k-points, 20-point k-mesh for the optics, 195 bands, k·p interpolation between the k-points): 59 s on 16 vCPUs (Intel Xeon).", "r²SCAN+rVV10 single point with independent-particle optics (48 atoms, 40 k-points, 1 k-point for the optics, 71 empty bands): 46 s on 16 vCPUs (Intel Xeon).", "Together these used 37 vCPU-minutes."]}}